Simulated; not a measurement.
{"formula": "Cs2Li2P2S6", "space_group": "C2/m", "property": "refractive index and optical absorption", "method": {"name": "r²SCAN+rVV10 by independent particles, moved to HSE06's gap, without excitons, local fields, phonons or spin–orbit coupling", "program": "dft", "known_error": "In our tests on 54 crystals with direct gaps over 1.2 eV, it missed the refractive index measured below the gap by 3% on average, while Abbe numbers were about a quarter too high, and absorption near the edge was often only half the measured."}, "notes": ["Local fields, which are strong in a molecule or a molecular ion, would lower the index most along its bonds, and can halve the birefringence.", "The onsets share the error of HSE06's gap. In our tests on 150 semiconductors to which it gave 1 to 4 eV, HSE06 missed the measured gap by 0.3 eV on average, and was up to about 1 eV too narrow in ionic ones.", "Coordinates of k are in the reciprocal axes of the conventional cell.", "The remaining notes are on the crystal's structure and ground state.", "The gap in r²SCAN+rVV10 is typically 20 to 30% too narrow, by our tests."], "values": {"refractive_index_at_long_wavelengths": 1.99, "electronic_permittivity": 3.98, "refractive_index_at_589_nm": 2.06, "refractive_index_at_589_nm_by_polarisation": {"at 33° from c": 2.01, "at 42° from a": 2.05, "along b": 2.11}, "birefringence_at_long_wavelengths": 0.101, "birefringence_at_589_nm": 0.109, "abbe_number": 21, "onset_of_direct_absorption_at_1_per_μm_eV": 3.93, "onset_above_band_gap_eV": 0.28, "onset_of_direct_absorption_at_10_per_μm_eV": 4.68, "direct_absorption_at_589_nm_per_μm": 0, "efficiency_of_an_ideal_solar_cell_0.5_μm_thick_by_direct_absorption_percent": 0.1}, "structure": {"cell": {"a": 12.69, "b": 7.207, "c": 7.14, "beta": 99.03}, "sites": [["Cs", "4i", 0.1664, 0, 0.736], ["Li", "4g", 0, 0.3087, 0], ["P", "4i", 0.4816, 0, 0.6502], ["S", "4i", 0.3777, 0, 0.1671], ["S", "8j", 0.0975, 0.2607, 0.3172]], "relaxed_in": "r²SCAN+rVV10", "starting_structure": "a calculated one from the Alexandria database"}, "ground_state": {"method": "r²SCAN+rVV10", "program": "dft", "energy_above_hull_meV_per_atom": 35, "magnetic_order": "none"}, "notes_on_the_results": {"notes": ["Every transition is moved up by 0.73 eV, which makes the least direct gap 3.84 eV, as in HSE06. The band gap in HSE06 is 3.65 eV, and without phonons nothing is absorbed between the two.", "The transition across r²SCAN+rVV10's least direct gap, at a point near k = (0.46, 0, 0.43), is weak: its Kane energy 2|p|²/m is 0.08 eV, as a mean over polarisations. The first transition at that point whose mean Kane energy is 1 eV or more lies 1.28 eV higher.", "Some polarisation reaches 1 per μm at 3.88 eV, and at 4.60 eV all of them do, a spread of 0.72 eV. The first polarisation lies along b and the last at 35° from a, 90° apart.", "Up to 11 eV, the mean ε₂, smoothed by 0.1 eV, has peaks of 4.2 at 5.7 eV and 6.4 at 9.1 eV."]}, "run_times": {"this_property": ["HSE06 single point with band energies (12 atoms, 36 k-points, bands at 6 k-points): 21 s on 16 vCPUs (Intel Xeon).", "r²SCAN+rVV10 single point with independent-particle optics (12 atoms, 50 k-points, 94 bands, k·p interpolation between the k-points): 66 s on 4 vCPUs (Intel Xeon).", "r²SCAN+rVV10 single point with independent-particle optics (12 atoms, 50 k-points, 1 k-point for the optics, 26 empty bands): 39 s on 4 vCPUs (Intel Xeon).", "Together these used 13 vCPU-minutes."]}}